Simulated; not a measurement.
{"formula": "Ni14CuAl", "space_group": "Amm2", "property": "Bader charges", "method": {"name": "r²SCAN, with Bader's analysis of the density", "program": "our DFT code", "known_error": "In our tests on over 100 crystals, our DFT code's and VASP's mean charges of an element differed by 0.01 e in the median, and by about 0.3 e at most, in perchlorates, where our DFT code's match a calculation with all the electrons."}, "notes": ["Sites are numbered by element in the order of the structure's list, and are given only where an element's atoms differ by 0.05 e or more.", "A Bader charge is not an oxidation state: in a salt it's usually smaller, and in an alloy it also counts how the atoms share the space.", "Our own script averages the atoms' charges, and gives any maximum of the density on a bond between two like atoms of a non-metal or metalloid to those atoms.", "Electrons between the atoms, as in an electride, count as an atom's unless the density has a maximum there.", "The remaining notes are on the crystal's structure and ground state.", "r²SCAN can give a metal moments that are too large, or that the real one lacks, and can choose the wrong order."], "structure": {"cell": {"a": 8.102, "b": 4.944, "c": 8.55}, "sites": [["Ni", "2a", 0, 0, 0], ["Ni", "2a", 0, 0, 0.5001], ["Ni", "4c", 0.2493, 0, 0.1661], ["Ni", "4c", 0.2491, 0, 0.666], ["Ni", "4d", 0, 0.25, 0.2492], ["Ni", "4e", 0.5, 0.249, 0.5826], ["Ni", "8f", 0.2476, 0.2497, 0.4167], ["Cu", "2b", 0.5, 0, 0.8336], ["Al", "2b", 0.5, 0, 0.3333]], "relaxed_in": "r²SCAN", "starting_structure": "a calculated one from the Alexandria database"}, "values": {"mean_charges_e": {"Ni": -0.13, "Cu": -0.25, "Al": 2.05}, "charges_of_unlike_sites_e": {"Ni1": 0.01, "Ni2": 0.01, "Ni3": -0.18, "Ni4": 0.01, "Ni5": -0.02, "Ni6": -0.39, "Ni7": -0.16}, "mean_basin_volumes_Å3": {"Ni": 11.1, "Cu": 11.4, "Al": 4.9}}, "ground_state": {"method": "r²SCAN", "program": "our DFT code", "energy_above_hull_meV_per_atom": 44, "magnetic_order": "ferromagnetic"}, "run_times": {"this_property": ["Our DFT code, r²SCAN single point with Bader charges (16 atoms, 1,296 k-points, spin-polarised): 8.2 min on 16 vCPUs (Intel Xeon)."]}}